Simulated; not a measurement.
{"formula": "Y2FeZn", "space_group": "P4/mmm", "property": "magnetic ordering temperature, exchange couplings and magnons", "method": {"name": "r²SCAN linear response, with a classical Monte Carlo", "program": "The DFT code and UppASD 6.0.2"}, "notes": ["The spins are turned slightly, with all the electrons free to relax, and the energy is mapped on E = −Σ J e·e over pairs of unit vectors, so a positive J favours parallel spins.", "The Curie–Weiss temperature is much rougher than an ordering temperature, and can have the wrong sign where couplings compete.", "A coupling's neighbours are the number of such pairs that an atom of its first site has, on average.", "The remaining notes are on the crystal's structure and ground state.", "r²SCAN puts the magnetic metals Cr, Fe and Co too low in energy beside many of their compounds, so one that has been made can seem unstable, most of all where that element is among its competing phases.", "r²SCAN can give a metal moments that are too large, or that the real one lacks, and can choose the wrong order."], "caution": "Some of these results are doubtful; see the notes after them.", "structure": {"cell": {"a": 3.491, "c": 7.212}, "sites": [["Y", "2g", 0, 0, 0.2423], ["Fe", "1c", 0.5, 0.5, 0], ["Zn", "1d", 0.5, 0.5, 0.5]], "relaxed_in": "r²SCAN", "starting_structure": "a guess, made by putting other elements into a structure that a learned potential had relaxed, and scaling its cell"}, "values": {"curie_temperature_K": 435, "mean_field_temperature_K": 677, "curie_weiss_temperature_K": 677, "model_keeps_the_order": true, "magnon_bandwidth_meV": 344, "mean_spins_with_what_they_induce_μB": {"Fe": 1.75}, "chief_couplings": [{"pair": "Fe–Fe", "distance_Å": 3.49, "neighbours": 4, "J_meV": 35.9}, {"pair": "Fe–Fe", "distance_Å": 4.94, "neighbours": 4, "J_meV": 1.4}, {"pair": "Fe–Fe", "distance_Å": 6.98, "neighbours": 4, "J_meV": 6.3}, {"pair": "Fe–Fe", "distance_Å": 7.81, "neighbours": 8, "J_meV": -0.9}, {"pair": "Fe–Fe", "distance_Å": 8.74, "neighbours": 8, "J_meV": 2.7}]}, "ground_state": {"method": "r²SCAN", "program": "dft", "energy_above_hull_meV_per_atom": 139, "magnetic_order": "ferromagnetic", "kind_of_order_is_decided_in_this_method": false}, "notes_on_the_results": {"notes": ["In this calculation it is a metal. The moment on Y (0.35 μB) counts as induced, and not as a spin. Induced moments are by Hirshfeld's partitioning.", "All of one atom's couplings add up to: Fe +175 meV. The model fades them out between 12 and 24 Å, and each sum is of the faded ones, though the chief couplings are given whole.", "In the model this order is stable against every small turn, so no spiral, canting or other order lies lower.", "The magnons are from linear spin-wave theory without anisotropy, and the stiffness D of ħω = Dq² is 403 meV Å², the geometric mean of three principal values that run from 200 to 570. That is an exchange stiffness A of 3.2 pJ/m. But the long waves depend too much on distant couplings for that to be given as a value. The higher magnons would be broadened by the electrons' spin flips.", "The response is on a k-mesh of 1,000 points, with a smearing of 0.1 eV.", "A metal's distant couplings converge slowly. In our test on 142 metals of up to 16 atoms, by the force theorem, a k-mesh 1.5 times as fine, with the couplings faded out by 36 Å, changed the mean-field temperature by a median 1%. It changed those stiffnesses and magnon speeds that we would give as values by a median 3%, and one in ten by over 14%, and it reversed the order's stability against small turns in 9 of the metals.", "The remaining notes are on the crystal's structure and ground state.", "The magnetic order is undecided, since the lowest states are too close to rank with confidence."]}, "run_times": {"this_property": ["r²SCAN single point (4 atoms, 192 k-points, spin-polarised, light settings): 6 s on 4 vCPUs (AMD EPYC).", "r²SCAN single point with exchange couplings (4 atoms, 1,000 k-points, spin-polarised): 16 min on 4 vCPUs (Intel Xeon).", "UppASD, classical Heisenberg Monte Carlo temperature scan with the model's ground state and spin waves (1 spin and 331 couplings per cell, supercells of some thousands of spins): 6.1 min on 2 vCPUs (Intel Xeon).", "Together these used 77 vCPU-minutes."]}}